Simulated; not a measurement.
{"formula": "Sc4BBr3Cl2", "space_group": "C2/m", "property": "orbital make-up of the electronic states", "method": {"name": "r²SCAN, with Löwdin's projections of the states", "program": "our DFT code", "known_error": "In our tests on 61 crystals, our DFT code and VASP agreed within 0.05 eV on a centre and 1 point on a share nine times in ten, but another choice of orbitals often changes a share by 10 to 60% of itself, and typically moves a centre by 0.1 eV, or by 0.3 for an early metal's d and 0.7 for a metal's p."}, "notes": ["Our DFT code projects the states on free atoms' orbitals, made orthogonal by Löwdin's method, and our own script averages over energy, so counts and shares are approximate.", "A shell's centre is the mean energy of the middle 80% of its filled states, over all its element's atoms, and its marks are the means around their 10% and 90% points. Its count includes its share of the bonds, so a formally empty shell has one too.", "Energies are from the Fermi level, and states are counted down to −17 eV. A shell may have gaps between its marks, so its centre is a mean and needn't be a level. Weight in a distant band can pull a mark far out, and the centre too.", "Densities of states are of both spins, and are converged to about 5%, except beside narrow peaks and in dips. Those at the Fermi level are averaged over about 0.1 eV, so beside a steep edge they take in its tail.", "The rest of the states lies in shells that aren't named, such as most elements' outer s, or in no orbital, as between the atoms. Most metals' empty p shells aren't projected on, so their neighbours' counts and shares take in part of that weight.", "The d shell of Sc is wide enough to take in part of the neighbours' states, so its weight in the filled states and at the Fermi level can be too high.", "These states are calculated without spin–orbit coupling, which would split Br 4p."], "structure": {"cell": {"a": 16.735, "b": 3.644, "c": 7.622, "beta": 102.42}, "sites": [["Sc", "4i", 0.14, 0, 0.074], ["Sc", "4i", 0.5007, 0, 0.2045], ["B", "2a", 0, 0, 0], ["Br", "2c", 0, 0, 0.5], ["Br", "4i", 0.3282, 0, 0.1721], ["Cl", "4i", 0.3401, 0, 0.6831]], "relaxed_in": "r²SCAN", "starting_structure": "a calculated one from the Open Quantum Materials Database"}, "values": {"filled_shells": {"Sc 3d": {"electrons_per_atom": 1.7, "centre_eV": -2.7, "lower_mark_eV": -6.4, "upper_mark_eV": -0.2}, "B 2p": {"electrons_per_atom": 2.8, "centre_eV": -1.84, "lower_mark_eV": -2.9, "upper_mark_eV": -1.4}, "Br 4p": {"electrons_per_atom": 5.4, "centre_eV": -5.54, "lower_mark_eV": -6.9, "upper_mark_eV": -4.3}, "Cl 3p": {"electrons_per_atom": 5.4, "centre_eV": -6.06, "lower_mark_eV": -6.9, "upper_mark_eV": -5.2}}, "states_at_the_fermi_level_per_eV_per_atom": 0.42, "mean_states_per_eV_per_atom_in_ranges_from_the_fermi_level": {"−1.5 to 0 eV": 0.2, "−0.3 to 0 eV": 0.4, "0 to 0.3 eV": 0.39, "0 to 1.5 eV": 0.4}, "shares_at_the_fermi_level_percent": {"Sc 3d": 91, "Br 4p": 3, "Cl 3p": 1, "B 2p": 1, "the rest": 4}, "states_at_the_fermi_level_per_eV_per_atom_of_its_element": {"Sc 3d": 0.97, "B 2p": 0.05, "Br 4p": 0.037, "Cl 3p": 0.025}}, "ground_state": {"method": "r²SCAN", "program": "our DFT code", "energy_above_hull_meV_per_atom": 0, "magnetic_order": "none"}, "notes_on_the_results": {"notes": ["Within 1.5 eV of the Fermi level the density of states, per eV and atom and averaged over about 0.1 eV, is highest (1.12) at the upper end of that range. Unaveraged, it is under 0.002, as in a gap or a very light band, from about −1.02 to −0.67 eV."]}, "run_times": {"this_property": ["Our DFT code, r²SCAN single point with density of states (10 atoms, 500 k-points, 2,916-point k-mesh for the density of states): 65 s on 16 vCPUs (AMD EPYC)."]}}